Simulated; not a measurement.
{"series": "Al(C2H5)(Cp)* (Cp is cyclopentadienyl, C5H5), on the clean faces of conductors", "what_changes": "the face", "about": "These values are gathered from the members' own records, and the series may have further members that aren't given here. A pair of members is compared in the methods that have both. The methods disagree on it if two put it in opposite orders, each by more than any stated margin, and it's otherwise too close to tell if one is within that margin. Signs are counted likewise. A percentage is null where the mean size is within the margin. Agreement between methods doesn't show that they're right.", "quantities": [{"quantity": "the energy of Al(solid) + 7 CH4(g) → Al(C2H5)(Cp)* + 9 H2(g), in eV", "methods_and_checks": ["Plane-wave PAW DFT. rev-vdW-DF2 made the structures and vibrations, from starts that learned potentials proposed, and r²SCAN+rVV10, optB88-vdW and RPBE are single points on those structures. optB88-vdW is close kin to rev-vdW-DF2, so their agreement shows little, and RPBE has no dispersion, so it binds large fragments too weakly. A star marks what is adsorbed. Each fragment is alone in its cell on a clean face, where a film that grows is crowded and rough. Energies are electronic, with no zero-point energy unless they say so. Against 9 binding energies of H, O and small molecules on Ru, Rh and Ir, derived from measurements, the mean absolute error was 0.33 eV (29% of the mean size) in rev-vdW-DF2, 0.49 (43%) in r²SCAN+rVV10, 0.33 (29%) in optB88-vdW and 0.29 (25%) in RPBE. In rev-vdW-DF2, all of them were too strong. RPBE's error is mostly that of NH₃ and two alkanes, which it binds too weakly or not at all. In rev-vdW-DF2, 7 differences between them of over 0.2 eV (0.61 on average) were 25% off, and 100% had the right sign. So rev-vdW-DF2 missed our pass mark (0.2 eV and 25%, with differences under 50% off and 85% right in sign). Trends between faces are barely tested. No measured case had a halogen, a precursor or a large ligand, or was on Mo or a compound. In all 26 whole reactions that were checked against tabulated enthalpies (of metal halides, carbonyls and RuO₄), all four methods put the way from the gaseous precursor to the film too far uphill, by a mean 1.6 to 1.9 eV a molecule (47% to 57% of the mean size). Their spread doesn't show this error, and how it's shared among the steps is unknown."], "members": [{"member": "Al₃Sc(111)", "note": "In DFT 1 of its 5 starts didn't stay whole, and the lowest of those became Al(C2H5)* + (Cp)*, so this minimum may be a high and short-lived one, whose energy is no guide to how strongly the face binds it.", "rev-vdW-DF2": 6.03, "r²SCAN+rVV10": 6.92, "optB88-vdW": 5.83, "RPBE": 8.01}, {"member": "Al₃Ta(110)", "rev-vdW-DF2": 6.16, "r²SCAN+rVV10": 7.0, "optB88-vdW": 6.05, "RPBE": 8.11}, {"member": "Al₃Ti(110)", "rev-vdW-DF2": 5.96, "r²SCAN+rVV10": 6.83, "optB88-vdW": 5.83, "RPBE": 7.9}, {"member": "CoAl(110)", "note": "It has a ring that lies on the slab, and holds its Al by only one carbon, so it's well on the way to splitting.", "rev-vdW-DF2": 4.28, "r²SCAN+rVV10": 4.73, "optB88-vdW": 4.34, "RPBE": 6.74}, {"member": "D0₂₃-ZrAl₃(110)", "note": "In DFT 1 of its 5 starts didn't stay whole, and the lowest of those became Al(C2H5)* + (Cp)*, so this minimum may be a high and short-lived one, whose energy is no guide to how strongly the face binds it.", "rev-vdW-DF2": 6.0, "r²SCAN+rVV10": 6.87, "optB88-vdW": 5.85, "RPBE": 7.87}, {"member": "IrAl(110)", "note": "It has a ring that lies on the slab, and holds its Al by only one carbon, so it's well on the way to splitting.", "rev-vdW-DF2": 3.98, "r²SCAN+rVV10": 4.38, "optB88-vdW": 4.07, "RPBE": 6.38}, {"member": "NiAl(100)", "note": "It has a ring that lies on the slab, and holds its Al by only one carbon, so it's well on the way to splitting.", "rev-vdW-DF2": 4.98, "r²SCAN+rVV10": 5.93, "optB88-vdW": 4.71, "RPBE": 7.12}, {"member": "NiAl(110)", "rev-vdW-DF2": 5.92, "r²SCAN+rVV10": 6.68, "optB88-vdW": 5.72, "RPBE": 7.92}, {"member": "Ni₂Al₃(10-11)", "note": "It has a ring that lies on the slab, and holds its Al by only one carbon, so it's well on the way to splitting.", "rev-vdW-DF2": 5.61, "r²SCAN+rVV10": 6.44, "optB88-vdW": 5.4, "RPBE": 7.54}, {"member": "RhAl(110)", "note": "It has a ring that lies on the slab, and holds its Al by only one carbon, so it's well on the way to splitting.", "rev-vdW-DF2": 4.63, "r²SCAN+rVV10": 5.2, "optB88-vdW": 4.66, "RPBE": 7.01}, {"member": "RuAl(100)", "rev-vdW-DF2": 6.15, "r²SCAN+rVV10": 7.07, "optB88-vdW": 5.97, "RPBE": 8.23}, {"member": "RuAl(110)", "note": "It has a ring that lies on the slab, and holds its Al by only one carbon, so it's well on the way to splitting. In DFT 2 of its 5 starts didn't stay whole, and the lowest of those became Al(C2H5)* + (Cp)*, so this minimum may be a high and short-lived one, whose energy is no guide to how strongly the face binds it.", "rev-vdW-DF2": 4.34, "r²SCAN+rVV10": 5.03, "optB88-vdW": 4.35, "RPBE": 6.83}, {"member": "γ-TiAl(110)", "note": "In DFT 1 of its 5 starts didn't stay whole, and the lowest of those became Al(C2H5)* + (Cp)*, so this minimum may be a high and short-lived one, whose energy is no guide to how strongly the face binds it.", "rev-vdW-DF2": 5.96, "r²SCAN+rVV10": 6.75, "optB88-vdW": 5.83, "RPBE": 7.87}, {"member": "η₂-CuAl(001)", "rev-vdW-DF2": 6.16, "r²SCAN+rVV10": 7.14, "optB88-vdW": 5.86, "RPBE": 8.23}, {"member": "θ-CuAl₂(001)", "rev-vdW-DF2": 6.32, "r²SCAN+rVV10": 7.19, "optB88-vdW": 6.05, "RPBE": 8.18}, {"member": "θ-CuAl₂(101)", "rev-vdW-DF2": 6.18, "r²SCAN+rVV10": 6.83, "optB88-vdW": 5.99, "RPBE": 8.09}], "agreement": {"margin": 0.05, "all methods but RPBE": {"on_each_member's_sign": {"agree": 16, "disagree": 0}, "on_each_pair's_order": {"agree": 95, "disagree": 5, "too_close_to_tell": 20}}, "all methods": {"on_each_member's_sign": {"agree": 16, "disagree": 0}, "on_each_pair's_order": {"agree": 93, "disagree": 5, "too_close_to_tell": 22}}, "r²SCAN+rVV10 against rev-vdW-DF2": {"on_each_member's_sign": {"agree": 16, "disagree": 0}, "on_each_pair's_order": {"agree": 104, "disagree": 1, "too_close_to_tell": 15}, "mean_difference": 0.771, "mean_absolute_difference_as_percent_of_the_mean_size": 13.9, "mean_absolute_difference_in_changes_between_members_as_percent_of_their_mean_size": 22.3}, "optB88-vdW against rev-vdW-DF2": {"on_each_member's_sign": {"agree": 16, "disagree": 0}, "on_each_pair's_order": {"agree": 99, "disagree": 0, "too_close_to_tell": 21}, "mean_difference": -0.134, "mean_absolute_difference_as_percent_of_the_mean_size": 2.9, "mean_absolute_difference_in_changes_between_members_as_percent_of_their_mean_size": 16.0}, "RPBE against rev-vdW-DF2": {"on_each_member's_sign": {"agree": 16, "disagree": 0}, "on_each_pair's_order": {"agree": 105, "disagree": 0, "too_close_to_tell": 15}, "mean_difference": 2.09, "mean_absolute_difference_as_percent_of_the_mean_size": 37.6, "mean_absolute_difference_in_changes_between_members_as_percent_of_their_mean_size": 28.1}}}]}